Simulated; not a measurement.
{"formula": "Ba2InTaO6", "space_group": "Fm-3m", "property": "point defect", "of": {"defect": "O vacancy"}, "method": {"name": "r²SCAN supercell at one k-point, searched from several starting structures in PBEsol, corrected for its size, and set against HSE06's band edges", "program": "VASP 6.6.1, with our DFT code for the band edges and the permittivity, and pydefect 0.10.1 for the correction", "known_error": "Seven anion vacancies' levels were 0.6 eV from measured ones on average; formation energies were 0.5 eV off for Schottky and Frenkel pairs, nearly all in halides, and a like calculation of neutral oxygen vacancies was 0.8 eV off."}, "notes": ["The remaining notes are on the crystal's structure and ground state.", "In a wide-gap oxide of Ti, V, Nb, Ta, Mo or W, the gap in r²SCAN is typically 0 to 15% below the measured edge of absorption, by our tests."], "caution": "Some of these results are doubtful; see the notes after them.", "values": {"host_band_gap_eV": 5.88, "stable_charges": [2, 1, 0, -1, -2], "further_charges_may_be_stable": true, "transition_levels": [{"charges": "+2/+1", "above_valence_band_eV": 2.98, "below_conduction_band_eV": 2.9}, {"charges": "+1/0", "above_valence_band_eV": 3.07, "below_conduction_band_eV": 2.81}, {"charges": "0/-1", "above_valence_band_eV": 5.12, "below_conduction_band_eV": 0.76}, {"charges": "-1/-2", "above_valence_band_eV": 5.3, "below_conduction_band_eV": 0.58}], "formation_energy_with_fermi_level_at_valence_band_top_eV": {"+2": -4.32, "+1": -1.34, "0": 1.73, "-1": 6.84, "-2": 12.14}, "formation_energy_with_fermi_level_in_mid_gap_eV": 1.56, "growth_for_these_energies": {"favours_the_defect": "most", "chemical_potentials_from_elements_at_0_K_eV": {"O": -3.64}, "in_equilibrium_with": ["solid Ba₅Ta₄O₁₅ from the Materials Project", "solid BaIn₄ from the Materials Project", "solid Ba₄Ta₂O₉ from the Materials Project"]}, "opposite_growth": {"chemical_potentials_from_elements_at_0_K_eV": {"O": -1.1}, "in_equilibrium_with": ["O₂ gas at 1000 K and 1 bar"], "adds_to_formation_energy_eV": 2.54}, "unpaired_electrons": {"+2": 0, "+1": 1, "0": 0, "-1": 1, "-2": 2}, "capture_of_a_carrier": {"charge_before": 1, "captures": "hole", "zero_phonon_line_eV": 2.98, "relaxation_energy_eV": 1.1, "mean_phonon_energy_meV": 51, "huang_rhys_factor": 21.6, "classical_barrier_to_nonradiative_capture_eV": 0.81, "emission_peak_if_radiative_eV": 1.88, "emission_width_at_300_K_eV": 0.64}}, "structure": {"cell": {"a": 8.305}, "sites": [["Ba", "8c", 0.25, 0.25, 0.25], ["In", "4a", 0, 0, 0], ["Ta", "4b", 0.5, 0.5, 0.5], ["O", "24e", 0.2604, 0, 0]], "relaxed_in": "r²SCAN", "starting_structure": "a calculated one from the Materials Project"}, "ground_state": {"method": "r²SCAN", "program": "our DFT code", "energy_above_hull_meV_per_atom": 0, "magnetic_order": "none"}, "notes_on_the_results": {"notes": ["Charges from +2 to −4 were calculated, in a supercell of 60 atoms whose images lie 10.2 Å apart. There, at one mean-value k-point, away from Γ, VASP relaxed 21 defect structures with PBEsol, and then, with r²SCAN, the best at each charge that the defect held. A relaxation stops, often at its first step in the second functional, once it is predicted to gain under 4 meV more in the first or 8 meV in the second, and that gain is counted. One that runs out of steps may have up to 50 meV left. The size correction (after Kumagai and Oba) uses a static permittivity of 26.", "Aligned by the mean electrostatic potential, HSE06's valence-band top lies 0.76 eV below r²SCAN's, and its conduction-band bottom 0.33 eV above r²SCAN's, whose gap is 4.79 eV with the supercell's settings. These values leave out spin–orbit coupling, which narrows the ground state's gap by 0.05 eV. Unless it is said below, a deep level stays put while those edges move, so its depth changes by that edge's shift.", "At a charge of +2, its nearest Ta (at first 1.99 Å away) moves about 0.2 Å outwards, and its nearest In (at first 2.16 Å away) moves about 0.1 Å outwards. At a charge of +1, with one unpaired electron and 32% of the atoms' spin on one In, its nearest Ta (at first 1.99 Å away) moves about 0.15 Å outwards, and its nearest In (at first 2.16 Å away) moves about 0.1 Å inwards. At a charge of 0, its nearest Ta (at first 1.99 Å away) moves about 0.1 Å outwards, and its nearest In (at first 2.16 Å away) moves about 0.55 Å inwards. At a charge of −1, with one unpaired electron and 72% of the atoms' spin on one Ta, its nearest Ta (at first 1.99 Å away) moves about 0.05 Å inwards, and its nearest In (at first 2.16 Å away) moves about 0.65 Å inwards. At a charge of −2, with two unpaired electrons and 73% of the atoms' spin on one Ta, its nearest Ta (at first 1.99 Å away) moves about 0.25 Å inwards, and its nearest In (at first 2.16 Å away) moves about 0.75 Å inwards.", "At a charge of +1 the defect can capture a hole from the valence-band top, which frees 2.98 eV. The atoms then move, by 3.0 amu^½ Å in mass-weighted distance, and give 1.10 eV to phonons, so the emission peaks at 1.88 eV. Of that relaxation, 0.39 eV is the correction for the cell's size, mostly for the ions' polarisation beyond it. The motion and its forces are only those within the cell. By the forces that set off that motion, the phonons' mean energy is 51 meV, and so the Huang–Rhys factor is 22. That makes the band 0.56 eV wide at half its height in the cold, and 0.64 eV at 300 K. The two states' parabolas cross 0.81 eV up, which is the classical barrier to capture without light. Any error in HSE06's gap passes into these energies. Stiff modes rule the phonons' mean energy, so the Huang–Rhys factor is a lower bound. The hole is taken from its band's edge, though by this method it first traps itself in this crystal, by 0.40 eV, which would lower the zero-phonon line by as much. In our tests in GaN, this method's emission peaks were 0.15 to 0.9 eV too low.", "At a charge of −3 or −4 the defect has more electrons than its kind usually holds. The extra electrons may be trapped on the host's atoms beside it, and no run shows whether they would be lower if trapped far away.", "A charge more negative than −2 would be unusual for this defect, and isn't counted. Whether a charge more negative than −2 is stable isn't known, since that turns on an energy that this method can't give.", "These numbers aren't settled, and are only for information. With the Fermi level at the valence-band top, the formation energy came out at 17.86 eV at a charge of −3 and 23.60 eV at −4. Counted from the valence-band top, the runs put the level (−2/−3) at 5.73 eV and the level (−3/−4) at 5.73 eV.", "O₂ is taken as no richer than at 1000 K and 1 bar, and all else is at 0 K. With the Fermi level less than 2.16 eV above the valence-band top its energy is below zero, so it would form until it had pushed the Fermi level back.", "By this method, the last electron at a charge of −1 and −2 is bound hardly more deeply, if at all, than one that traps itself in the perfect crystal, which gains 0.62 eV with its self-interaction avoided. So it may belong or pass to the host, and those charges may not be stable. The charges +1 and −1 are stable by 0.09 eV at most, which is within this method's error, so they may not all be stable. Each charge's spin was chosen at a k-point that splits degenerate levels, and in PBEsol unless another came close there, so a higher one may be the true one. In such a compound of Ta, HSE06's gap may be too wide as well as too narrow, and the levels' depths err with it. The edges' error also passes into the formation energies of charged states, and of those with a shallow or localised carrier."]}, "run_times": {"this_property": ["Our DFT code, HSE06 single point with band energies (10 atoms, 4×4×4 k-mesh, bands at 1 k-point): 33 s on 16 vCPUs (Intel Xeon).", "Our DFT code, r²SCAN single point with band energies (10 atoms, 5×5×5 k-mesh, bands at 4 k-points): 6 s on 4 vCPUs (Intel Xeon).", "Our DFT code, r²SCAN DFPT Γ-point phonons, permittivity and Born charges with their ground state (10 atoms, 4×4×4 k-mesh, further k-points of its own for the field's response): 30 s on 4 vCPUs (AMD EPYC).", "pydefect, finite-size charge corrections, 28 runs: 1 to 3 s each on 4 vCPUs, summing to 57 s.", "Its runs, timed or not, include those on the perfect crystal, and any on an element, but not those behind its hull of competing phases."]}}